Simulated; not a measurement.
{"formula": "Ba2BiCoO6", "space_group": "I4/mmm", "property": "orbital make-up of the electronic states", "method": {"name": "r²SCAN+U (U = 2.3 eV on Co), with Löwdin's projections of the states", "program": "our DFT code", "known_error": "In our tests on eleven compounds of Cr to Ni, VASP's U, which acts on other orbitals than our DFT code's, gave the d states 1 to 9 points more of the valence edge, in one made the lowest empty state another band's, and moved the d states' centre up by up to 0.4 eV and the anion's p down by up to 0.6 in the five where those were compared, while another choice of orbitals often changes a share by 10 to 60% of itself."}, "notes": ["Our DFT code projects the states on free atoms' orbitals, made orthogonal by Löwdin's method, and our own script averages over energy, so counts and shares are approximate.", "A shell's centre is the mean energy of the middle 80% of its filled states, over all its element's atoms, and its marks are the means around their 10% and 90% points. Its count includes its share of the bonds, so a formally empty shell has one too.", "What a shell has below the lowest energy that is counted, as in the 2s bands of N, O and F, is left out, so its count can be short.", "Energies are from the valence-band top, and states are counted down to −12 eV, or −17 for Ba 5p and Bi 6s. A shell may have gaps between its marks, so its centre is a mean and needn't be a level. Weight in a distant band can pull a mark far out, and the centre too.", "The U lowers the filled states of the shell that it acts on and raises the empty ones, so these figures depend on its size.", "The shares of the highest filled and the lowest empty state are means over any states that are degenerate with them. Those within 0.3 eV can differ, since a flatter band nearby can outweigh that state.", "The rest of the states lies in shells that aren't named, such as most elements' outer s, or in no orbital, as between the atoms. Most metals' empty p shells aren't projected on, so their neighbours' counts and shares take in part of that weight.", "The empty d shell of Ba is projected on for the shares, and not for the counts.", "The d shell of Ba is wide enough to take in part of the neighbours' states, so its weight in the filled states can be too high.", "These states are calculated without spin–orbit coupling, which would split Ba 5p and Bi 6p.", "The remaining notes are on the crystal's structure and ground state.", "In our tests on oxides, the gap in r²SCAN with a U missed measured ones by 0.5 eV on average, and was about as often too wide as too narrow.", "r²SCAN+U can choose the wrong magnetic order, or give one to a crystal that really has none."], "caution": "The crystal's structure or ground state is in some doubt; see the notes after the results.", "structure": {"cell": {"a": 5.92, "c": 8.066}, "sites": [["Ba", "4d", 0, 0.5, 0.25], ["Bi", "2a", 0, 0, 0], ["Co", "2b", 0, 0, 0.5], ["O", "4e", 0, 0, 0.2686], ["O", "8h", 0.249, 0.249, 0]], "relaxed_in": "r²SCAN+U (U = 2.3 eV on Co)", "starting_structure": "a calculated one from the Alexandria database"}, "values": {"filled_shells": {"Ba 5p": {"electrons_per_atom": 5.9, "centre_eV": -10.87, "lower_mark_eV": -11.1, "upper_mark_eV": -9.9}, "Bi 6s": {"electrons_per_atom": 1.0, "centre_eV": -9.46, "lower_mark_eV": -9.8, "upper_mark_eV": -6.0}, "Bi 6p": {"electrons_per_atom": 1.1, "centre_eV": -4.58, "lower_mark_eV": -7.0, "upper_mark_eV": -2.0}, "Co 3d": {"electrons_per_atom": 6.8, "centre_eV": -5.14, "lower_mark_eV": -6.9, "upper_mark_eV": -1.7}, "O 2p": {"electrons_per_atom": 5.2, "centre_eV": -2.3, "lower_mark_eV": -5.6, "upper_mark_eV": -1.0}}, "shares_within_0.3_eV_of_the_valence_band_top_percent": {"O 2p": 77, "Co 3d": 16, "Bi 6s": 1, "Bi 6p": 1, "the rest": 5}, "shares_within_0.3_eV_of_the_conduction_band_bottom_percent": {"O 2p": 43, "Co 3d": 31, "Bi 6s": 15, "Bi 6p": 1, "the rest": 10}, "shares_of_the_highest_filled_state_percent": {"O 2p": 79, "Co 3d": 17, "the rest": 4}, "shares_of_the_lowest_empty_state_percent": {"O 2p": 42, "Co 3d": 37, "Bi 6s": 14, "the rest": 7}}, "ground_state": {"method": "r²SCAN+U", "program": "our DFT code", "energy_above_hull_meV_per_atom": 15, "magnetic_order": "antiferromagnetic", "kind_of_order_is_decided_in_this_method": false}, "notes_on_the_results": {"notes": ["The highest energy at which Ba 5p holds most of the states is −10.56 eV, and the next band begins 0.40 eV above that.", "The remaining notes are on the crystal's structure and ground state.", "The crystal's relaxation began in space group I4/m with 10 atoms in the primitive cell, and ended within 0.03 Å of the higher symmetry of space group I4/mmm.", "In its magnetic order, a distortion strains the crystal by up to 0.2%, which is averaged out in the structure that is given.", "The electrons with a U may settle in several states, and this is the lowest that a search found in this cell."]}, "run_times": {"this_property": ["Our DFT code, r²SCAN+U single point with density of states, 2 runs (20 atoms, 100 k-points, 700-point k-mesh for the density of states, spin-polarised): 1.8 to 2.1 min each on 16 vCPUs (AMD EPYC).", "Of these, the runs added for the analysis of the shells (methods run: r²SCAN+U) used 34 vCPU-minutes.", "Of these, the runs added for the analysis of the band edges (methods run: r²SCAN+U) used 29 vCPU-minutes.", "A calculation may also rest on runs that weren't added for it."]}}